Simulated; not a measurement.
{"material": "amorphous SiO₂/largely crystalline HfO₂ with an oxide layer of 75% Al and 25% B", "family": "dipole layers between amorphous silica and largely crystalline hafnia", "design": {"dopant": "Al", "codopant": "B", "share": 25}, "added_cations_1e14_per_cm2": {"Al": 5.44, "B": 1.81}, "method": "Learned potentials made this structure. NEP89 quenched the two films, and PET-MAD relaxed them, and then, with every mass set to 25 u, melted the middle of the stack at 5000 K, held it at 3200 K for 4.5 ps, cooled it to 1400 K in 9 ps and then to 100 K, and relaxed it. r²SCAN at 500 eV (PAW, Γ point, dipole correction) then relaxed it for up to 12 steps, towards 0.12 eV/Å. Atoms tagged 0 stayed where the potentials put them, and those tagged 2 moved as one body. The undoped stacks' and crystalline oxides' values were calculated beforehand in the DFT code, with the same PAW files. A threshold shift is the vacuum step of a blank, which is the same stack with a layer of HfO₂, less this stack's.", "check_against_measurements": "This method missed its check: for six elements, differences between mean shifts were 0.32 V off, where 0.25 was allowed and predicting no change gives 0.44. That supports a large change's direction, and not its size. The other quantities are unchecked. Measured with Al alone, in other stacks: +40 mV for each 10¹⁴/cm² (Suarez-Segovia et al., IEEE Electron Device Letters), and +0.12 V for 0.56 nm of its oxide (Zheng et al., IEEE Transactions on Electron Devices, 2022). No measured shift was compared for B.", "limits": "There is no silicon channel, gate metal or fixed charge, and the layer was put at the interface by hand. The potentials have no explicit long-range electrostatics. PET-MAD's energies favour large dipoles more than r²SCAN's do, so it probably exaggerates differences between layers. The slab's free faces can set its gap. The melt's height is fixed by an assumed volume for each oxide, which the added thickness mostly repeats.", "note": "This is one small glass. Its step scatters from glass to glass by 0.6 to 1.2 V, depending on the layer, so only the mean of many is a prediction. A state's shares are as the DFT code divides it among the atoms, and another division would give other shares.", "zero_of_the_shifts": "The blank only adds HfO₂ to HfO₂, which should shift nothing, yet its vacuum step lies 0.26 ± 0.05 V from that of the stack with no layer, for an unknown cause. So the zero of these shifts is unsure by about that much, and those from the blank were mostly more negative than the measured ones.", "threshold_shift_of_all_cells_V": {"mean": 0.13, "standard_error": 0.077, "cells": 128, "mean_from_the_stack_with_no_layer": 0.394}, "r2SCAN": {"vacuum_step_hafnia_less_silica_eV": -2.162, "slab_gap_eV": 3.853, "highest_filled_state_shares": {"O": 0.95, "Si": 0.01, "Hf": 0.01, "Al": 0.04, "B": 0.0}, "lowest_empty_state_shares": {"O": 0.39, "Si": 0.0, "Hf": 0.61, "Al": 0.0, "B": 0.0}, "threshold_shift_V": 0.569, "largest_force_left_eV_per_angstrom": 0.512, "dopants": {"Al": {"effective_coordination_number": 3.98, "oxygen_bond_angstrom": 1.79, "share_of_its_oxygens_on_Si": 0.35, "share_of_its_oxygens_on_Hf": 0.55}, "B": {"effective_coordination_number": 2.46, "oxygen_bond_angstrom": 1.318, "share_of_its_oxygens_on_Si": 0.0, "share_of_its_oxygens_on_Hf": 0.6}}, "Si_O_Si_bridges": 43, "oxygens_on_one_Si": 10, "O_O_bonds": 0}, "structure_from_the_learned_potentials": {"cell_angstrom": [10.5, 10.5, 28.0], "elements": "O O O Si O Si O Si O O O Si Si O Si O Si O O Si O O O Si Si O O O Si Si O Si O Si O Si O Si O Si O O Si O Si O O O O Si O O O O O O O O O O Si O Si O Si O O O O O Si O O O O O Hf O Hf Hf Hf Hf O O O O Hf O O Hf O O Hf O O Hf O O Hf O O O Hf O O O O Hf O Hf Hf O O O Hf O Hf O Hf O Hf O O Hf O O O O O O O O O O Hf Hf O Hf O Hf O O Hf O O Al Al O O O O O O B O O O Al Al Al Al O B O", "tags": "00010110010111000001011011011100011010101001101101001010110000110101000111112111221121212222221222112111212122122211121211122221211211212212211211111111111111111111", "positions_angstrom": [[5.747, 2.725, 7.445], [1.735, 3.892, 5.476], [0.318, 4.396, 7.623], [6.306, 2.99, 8.956], [6.294, 5.914, 7.305], [4.616, 3.506, 11.334], [1.481, 3.644, 9.817], [0.259, 4.372, 5.996], [9.318, 0.576, 5.215], [9.668, 6.372, 12.515], [5.131, 6.697, 5.209], [9.786, 9.614, 10.448], [0.81, 4.949, 9.072], [0.63, 1.852, 11.817], [8.843, 1.992, 5.875], [10.344, 5.91, 5.592], [7.461, 5.685, 8.407], [9.013, 8.357, 5.855], [1.593, 8.544, 7.579], [7.063, 8.076, 10.31], [6.5, 4.325, 5.254], [5.741, 8.79, 9.634], [9.881, 10.017, 12.026], [5.953, 2.95, 5.856], [1.654, 7.929, 9.078], [7.133, 7.917, 11.994], [3.918, 0.04, 8.442], [10.301, 5.499, 10.228], [0.441, 5.786, 11.742], [4.318, 8.943, 8.823], [9.634, 3.344, 5.385], [9.035, 6.769, 6.057], [1.346, 0.962, 8.247], [1.534, 3.131, 11.392], [5.816, 2.612, 11.991], [6.416, 5.857, 5.676], [0.458, 8.595, 9.958], [2.049, 9.017, 6.096], [6.848, 1.725, 9.847], [10.226, 0.905, 8.278], [7.165, 6.552, 9.745], [4.352, 7.884, 7.548], [3.193, 3.701, 6.204], [1.696, 6.311, 8.835], [9.994, 6.773, 15.59], [0.735, 9.336, 5.239], [3.082, 8.387, 9.726], [0.942, 4.332, 12.312], [9.304, 1.963, 7.444], [6.867, 1.439, 11.504], [8.743, 6.346, 7.629], [9.842, 10.011, 7.551], [5.0, 3.251, 14.314], [4.4, 3.028, 5.291], [8.379, 8.94, 10.002], [3.531, 5.275, 6.686], [5.035, 3.643, 9.765], [3.142, 2.845, 11.591], [7.236, 1.981, 5.54], [2.794, 10.474, 6.204], [9.833, 9.723, 5.951], [7.792, 6.409, 5.101], [9.854, 1.098, 12.554], [8.381, 1.697, 12.092], [3.943, 6.858, 6.312], [9.797, 0.617, 9.788], [7.516, 4.09, 8.724], [1.837, 6.641, 11.738], [2.828, 7.73, 5.498], [3.059, 2.506, 7.327], [2.815, 0.906, 7.556], [6.309, 0.031, 12.061], [10.044, 7.642, 16.997], [6.095, 8.786, 14.65], [3.797, 6.247, 13.922], [9.043, 8.266, 19.194], [0.344, 5.714, 22.468], [0.601, 5.083, 18.105], [9.078, 4.345, 17.564], [0.149, 1.357, 18.722], [2.095, 8.378, 21.364], [7.343, 5.715, 22.468], [8.921, 5.711, 19.032], [4.861, 7.681, 16.803], [7.344, 6.967, 20.885], [3.933, 2.999, 17.321], [9.093, 8.378, 21.366], [5.602, 2.896, 19.259], [7.342, 4.243, 21.081], [5.59, 3.127, 21.37], [0.342, 9.493, 21.081], [9.092, 4.567, 22.896], [7.345, 0.462, 22.474], [7.341, 1.716, 20.893], [9.668, 5.202, 15.867], [0.343, 0.462, 22.475], [5.598, 9.815, 22.896], [2.093, 4.565, 22.898], [1.977, 3.821, 17.363], [2.188, 0.584, 18.097], [7.346, 9.496, 21.077], [7.36, 8.317, 17.158], [7.289, 6.97, 18.777], [7.321, 3.126, 17.33], [5.588, 1.759, 22.847], [5.64, 8.224, 19.302], [2.092, 7.007, 22.836], [0.202, 6.931, 18.78], [5.593, 7.01, 22.838], [3.842, 5.714, 22.466], [5.619, 4.274, 17.511], [3.84, 4.241, 21.078], [9.091, 9.814, 22.899], [9.095, 1.757, 22.847], [6.535, 6.962, 15.647], [6.716, 5.933, 13.807], [5.716, 9.793, 16.57], [2.091, 1.755, 22.849], [2.782, 6.178, 15.58], [5.591, 4.569, 22.892], [3.898, 1.634, 18.819], [0.243, 2.569, 16.968], [3.718, 9.988, 16.693], [2.091, 3.124, 21.373], [0.343, 6.966, 20.883], [3.844, 6.967, 20.883], [2.096, 9.812, 22.894], [7.324, 5.67, 17.107], [9.096, 7.008, 22.84], [5.468, 0.46, 18.437], [2.073, 7.841, 19.125], [0.343, 1.714, 20.891], [2.041, 2.82, 19.238], [3.113, 5.666, 17.588], [9.091, 3.127, 21.372], [4.009, 7.156, 18.686], [3.84, 1.716, 20.891], [5.596, 8.378, 21.364], [9.2, 2.855, 19.136], [3.845, 0.462, 22.474], [3.848, 9.494, 21.08], [8.948, 0.327, 19.133], [7.294, 1.522, 18.676], [0.343, 4.242, 21.081], [4.619, 4.985, 12.065], [3.514, 6.754, 12.237], [8.128, 6.816, 13.102], [10.025, 1.163, 14.161], [1.944, 0.7, 15.696], [1.032, 6.954, 15.07], [5.503, 0.993, 15.28], [5.514, 5.694, 18.898], [7.513, 0.242, 17.079], [2.583, 0.204, 16.765], [8.644, 7.33, 14.773], [2.183, 4.376, 15.487], [5.191, 5.295, 15.75], [5.835, 9.011, 12.836], [0.247, 1.083, 15.726], [8.803, 9.551, 17.713], [5.155, 5.014, 13.876], [4.451, 8.184, 12.24], [5.239, 2.104, 14.765], [10.198, 0.024, 17.054]]}, "structure_after_r2SCAN": {"cell_angstrom": [10.5, 10.5, 28.0], "elements": "O O O Si O Si O Si O O O Si Si O Si O Si O O Si O O O Si Si O O O Si Si O Si O Si O Si O Si O Si O O Si O Si O O O O Si O O O O O O O O O O Si O Si O Si O O O O O Si O O O O O Hf O Hf Hf Hf Hf O O O O Hf O O Hf O O Hf O O Hf O O Hf O O O Hf O O O O Hf O Hf Hf O O O Hf O Hf O Hf O Hf O O Hf O O O O O O O O O O Hf Hf O Hf O Hf O O Hf O O Al Al O O O O O O B O O O Al Al Al Al O B O", "tags": "00010110010111000001011011011100011010101001101101001010110000110101000111112111221121212222221222112111212122122211121211122221211211212212211211111111111111111111", "positions_angstrom": [[5.747, 2.725, 7.445], [1.735, 3.892, 5.476], [0.318, 4.396, 7.623], [6.24, 3.066, 8.947], [6.294, 5.914, 7.305], [4.534, 3.668, 11.29], [1.411, 3.732, 9.828], [0.259, 4.372, 5.996], [9.318, 0.576, 5.215], [9.32, 6.391, 12.429], [5.131, 6.697, 5.209], [9.719, 9.703, 10.459], [0.709, 4.989, 9.069], [0.571, 1.987, 11.796], [8.843, 1.992, 5.875], [10.344, 5.91, 5.592], [7.461, 5.685, 8.407], [9.013, 8.357, 5.855], [1.593, 8.544, 7.579], [6.982, 8.125, 10.261], [6.5, 4.325, 5.254], [5.694, 8.85, 9.582], [9.802, 10.153, 12.024], [5.953, 2.95, 5.856], [1.564, 7.96, 9.08], [6.822, 8.047, 11.918], [3.918, 0.04, 8.442], [10.099, 5.513, 10.15], [0.15, 5.89, 11.676], [4.269, 8.944, 8.803], [9.634, 3.344, 5.385], [9.035, 6.769, 6.057], [1.346, 0.962, 8.247], [1.47, 3.276, 11.404], [5.757, 2.813, 11.97], [6.416, 5.857, 5.676], [0.411, 8.736, 9.921], [2.049, 9.017, 6.096], [6.751, 1.792, 9.812], [10.226, 0.905, 8.278], [7.138, 6.597, 9.719], [4.352, 7.884, 7.548], [3.193, 3.701, 6.204], [1.575, 6.353, 8.859], [9.549, 7.279, 15.401], [0.735, 9.336, 5.239], [3.04, 8.321, 9.727], [0.824, 4.511, 12.258], [9.304, 1.963, 7.444], [6.79, 1.642, 11.464], [8.743, 6.346, 7.629], [9.842, 10.011, 7.551], [4.461, 3.565, 14.247], [4.4, 3.028, 5.291], [8.333, 8.97, 10.049], [3.531, 5.275, 6.686], [4.956, 3.734, 9.708], [3.07, 2.974, 11.602], [7.236, 1.981, 5.54], [2.794, 10.474, 6.204], [9.833, 9.723, 5.951], [7.792, 6.409, 5.101], [9.756, 1.259, 12.478], [8.321, 1.885, 11.98], [3.943, 6.858, 6.312], [9.731, 0.686, 9.772], [7.516, 4.09, 8.724], [1.42, 6.932, 11.634], [2.828, 7.73, 5.498], [3.059, 2.506, 7.327], [2.815, 0.906, 7.556], [6.231, 0.248, 11.987], [9.496, 8.172, 16.778], [5.655, 9.222, 14.483], [3.396, 6.644, 13.597], [8.385, 8.921, 18.981], [-0.348, 6.421, 22.254], [-0.066, 5.678, 17.974], [8.382, 4.996, 17.409], [-0.464, 1.973, 18.574], [1.403, 9.085, 21.149], [6.651, 6.422, 22.254], [8.248, 6.362, 18.872], [4.315, 8.118, 16.462], [6.653, 7.674, 20.67], [3.254, 3.632, 17.13], [8.401, 9.085, 21.152], [4.911, 3.572, 19.074], [6.65, 4.95, 20.866], [4.898, 3.834, 21.156], [-0.349, 10.2, 20.866], [8.4, 5.274, 22.681], [6.653, 1.169, 22.26], [6.649, 2.423, 20.678], [9.171, 5.713, 15.716], [-0.348, 1.168, 22.26], [4.906, 10.522, 22.682], [1.401, 5.272, 22.684], [1.314, 4.492, 17.124], [1.565, 1.02, 18.238], [6.654, 10.203, 20.863], [6.764, 8.829, 16.939], [6.592, 7.569, 18.577], [6.631, 3.715, 17.146], [4.896, 2.466, 22.632], [4.985, 8.966, 18.994], [1.4, 7.714, 22.622], [-0.447, 7.541, 18.582], [4.901, 7.717, 22.624], [3.15, 6.421, 22.252], [4.932, 4.906, 17.354], [3.148, 4.948, 20.864], [8.399, 10.52, 22.684], [8.403, 2.464, 22.632], [6.023, 7.449, 15.392], [6.34, 6.185, 13.756], [5.082, 10.192, 16.598], [1.399, 2.462, 22.635], [2.396, 6.737, 15.306], [4.899, 5.276, 22.678], [3.208, 2.312, 18.642], [-0.154, 2.99, 16.75], [3.021, 9.984, 17.147], [1.399, 3.831, 21.159], [-0.349, 7.673, 20.669], [3.152, 7.674, 20.669], [1.404, 10.519, 22.679], [6.683, 6.212, 16.956], [8.404, 7.715, 22.626], [4.777, 1.144, 18.218], [1.362, 8.489, 18.964], [-0.349, 2.421, 20.677], [1.381, 3.47, 19.023], [2.476, 6.338, 17.375], [8.399, 3.834, 21.158], [3.286, 7.935, 18.395], [3.148, 2.422, 20.677], [4.904, 9.085, 21.15], [8.565, 3.516, 18.892], [3.154, 1.169, 22.26], [3.156, 10.201, 20.866], [8.287, 1.016, 18.994], [6.623, 2.156, 18.484], [-0.349, 4.948, 20.867], [4.485, 5.152, 11.931], [3.061, 7.361, 12.01], [7.792, 6.942, 12.997], [9.834, 1.402, 14.08], [1.524, 0.807, 15.848], [0.588, 7.493, 14.896], [4.556, 1.267, 15.28], [4.824, 6.41, 18.684], [6.849, 0.753, 16.982], [1.984, 0.378, 17.028], [8.231, 7.774, 14.523], [1.691, 4.968, 15.272], [4.577, 5.77, 15.531], [5.566, 9.33, 12.692], [-0.1, 1.425, 15.679], [8.174, 10.18, 17.616], [4.706, 5.341, 13.698], [4.08, 8.707, 12.122], [4.529, 2.414, 14.744], [9.62, 0.535, 16.999]]}, "run_times": ["melt and quench of 2 cells with the learned potential PET-MAD, 64 runs (164 atoms): 2,180 to 7,327 s each on 4 vCPUs (AMD EPYC, Intel Xeon).", "r²SCAN relaxation, 128 runs (164 atoms): 112 to 1,046 s each on 16 vCPUs (AMD EPYC, Intel Xeon).", "HSE06 single point, 4 runs (164 atoms): 366 to 703 s each on 16 vCPUs (AMD EPYC)."]}